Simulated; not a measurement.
{"formula": "Ti2SbS6", "space_group": "C2/m", "property": "relaxed structure and formation energy", "method": {"name": "r²SCAN+rVV10", "program": "our DFT code", "known_error": "On layered crystals in our tests, it missed measured formation enthalpies by 0.08 eV per atom and volumes by 1.9% on average. Its competing phases and elements may have used any of our builds. Put on one zero, their energies agreed within 0.13 meV per atom in nine of ten, but about one magnetic run in fifty ended in another state."}, "notes": ["The values with spin–orbit coupling rest on a further run, with no atom moved. All the others leave it out.", "The hull is built from a list of measured and predicted phases of these elements, in the same method. Most of those were relaxed by a learned potential and then loosely by DFT, which in a few left the potential's cell as it was.", "In our tests the cohesive energies of 22 transition metals missed by 0.4 eV per atom on average, and a compound carries its elements' errors in proportion.", "The states at the Fermi level are averaged over about 0.1 eV.", "A label such as S1 counts that element's sites, in the structure's order.", "Our list of phases has no other structure of this formula, so none was compared."], "structure": {"cell": {"a": 15.763, "b": 3.486, "c": 7.182, "beta": 104.7}, "sites": [["Ti", "4i", 0.3262, 0, 0.6534], ["Sb", "2a", 0, 0, 0], ["S", "4i", 0.1677, 0, 0.1034], ["S", "4i", 0.1707, 0, 0.5824], ["S", "4i", 0.49, 0, 0.7353]], "relaxed_in": "r²SCAN+rVV10", "before_relaxation": {"source": "a calculated one from the Alexandria database", "space_group": "C2/m", "cell": {"a": 16.841, "b": 3.507, "c": 8.016, "beta": 111.33}, "sites": [["Ti", "4i", 0.3255, 0, 0.6536], ["Sb", "2a", 0, 0, 0], ["S", "4i", 0.1649, 0, 0.125], ["S", "4i", 0.1743, 0, 0.5613], ["S", "4i", 0.485, 0, 0.7547]]}}, "values": {"formation_energy_eV_per_atom": -1.058, "energy_above_hull_meV_per_atom": 46, "cohesive_energy_eV_per_atom": 4.51, "band_gap_eV": 0.0, "states_at_fermi_level_per_eV_per_atom": 0.23, "unenhanced_sommerfeld_coefficient_mJ_per_K2_per_mol_of_atoms": 0.54, "density_g_per_cm3": 3.57, "volume_Å3_per_atom": 21.21, "magnetic_order": "none", "formation_energy_with_spin_orbit_eV_per_atom": -1.055, "band_gap_with_spin_orbit_eV": 0.0, "states_at_fermi_level_with_spin_orbit_per_eV_per_atom": 0.23, "dimensions_of_bonding": 2, "is_polar": false, "nearest_neighbours_Å": {"Ti–S": 2.37, "Sb–S": 2.55}, "neighbours": {"Ti": "6 S at 2.37 to 2.50 Å [TiS₆ octahedron]", "Sb": "6 S (4 at 2.55 and 2 at 2.56 Å) [SbS₆ octahedron, angles 85 to 95°]", "S1": "2 Ti at 2.45 Å and 1 Sb at 2.56 Å", "S2": "3 Ti (1 at 2.37 and 2 at 2.44 Å)", "S3": "1 Ti at 2.50 Å and 2 Sb at 2.55 Å"}, "shortest_distances_of_other_pairs_Å": {"Ti–Ti": 3.31, "Sb–Sb": 3.49, "Ti–Sb": 3.64}, "lowest_mixture_of_other_formulas": [{"formula": "TiS2", "space_group": "P-3m1", "share_of_atoms": 0.5, "formation_energy_eV_per_atom": -1.515, "structure_is_from": "the Materials Project"}, {"formula": "Sb2S3", "space_group": "Pnma", "share_of_atoms": 0.278, "formation_energy_eV_per_atom": -0.319, "structure_is_from": "the Materials Project"}, {"formula": "TiS3", "space_group": "P2_1/m", "share_of_atoms": 0.222, "formation_energy_eV_per_atom": -1.161, "structure_is_from": "the Materials Project"}], "energy_above_that_mixture_meV_per_atom": 46}, "repeats": [{"of": "relaxation and ground state", "report": ["VASP relaxed Ti₂SbS₆ again in r²SCAN+rVV10, from our DFT code's structure but with its own starting spins, with VASP's own PAW files and energies of the elements. Our DFT code's values are in brackets.", "It has space group C2/m, with a = 15.760 Å (15.763 Å), b = 3.487 Å (3.486 Å), c = 7.176 Å (7.182 Å), β = 104.58° (104.70°), and no atom shifted by more than 0.005 Å within the cell.", "Formation energy: −1.062 eV per atom (−1.058).", "Volume: 21.21 Å³ per atom (21.21).", "Gap: 0.00 eV (0.00)."], "run_times": {"this_calculation": ["The learned potential PET-OMat, finite-difference Hessian to precondition DFT's relaxation, 2 runs (9 atoms): 9 s each on 4 vCPUs (AMD EPYC)."]}}], "notes_on_the_results": {"notes": ["DFT reaches this structure both by itself and after a learned potential has taken the relaxation's first steps. No distortion of lower symmetry was looked for, except any that an order of spins or orbitals brings, so the crystal may be unstable against one.", "Through its 6 S, Ti shares edges with 4 Ti and 2 Sb. Through its 6 S, Sb shares edges with 4 Ti and 2 Sb.", "The strongest bonds, judged by their lengths, form layers, and the shortest contact between those is S–S at 3.47 Å.", "The formation energy is relative to ω-Ti (lower in r²SCAN+rVV10 than its usual form), rhombohedral Sb and orthorhombic S₈.", "No lower state came from starting with parallel spins."]}, "run_times": {"relaxation_and_ground_state": ["The learned potential PET-MAD, first guess at the structure, which DFT may not use (9 atoms): 18 s on 4 vCPUs (AMD EPYC).", "Our DFT code, r²SCAN+rVV10 single point, 2 runs (9 atoms, 60 k-points, spin-polarised): 14 to 27 s each on 4 vCPUs (Intel Xeon Platinum 8488C).", "Our DFT code, r²SCAN+rVV10 relaxation (9 atoms, 192 k-points, 8 steps): 27 s on 16 vCPUs (Intel Xeon).", "Our DFT code, r²SCAN+rVV10 relaxation, 3 runs (9 atoms): from 9 s (96 k-points, 6 steps) to 47 s (525 k-points, 2 steps) on 4 vCPUs, summing to 68 s.", "Our DFT code, r²SCAN+rVV10 single point, 3 runs (9 atoms, 270 k-points, light settings): from 6 s to 9 s (spin-polarised) on 16 vCPUs (AMD EPYC), summing to 23 s.", "Our DFT code, r²SCAN+rVV10 single point with band energies (9 atoms, 270 k-points, bands at 386 k-points): 3 s on one H100 GPU.", "Our DFT code, r²SCAN+rVV10 single point with density of states (9 atoms, 96 k-points, 768-point k-mesh for the density of states): 43 s on 4 vCPUs (Intel Xeon Platinum 8259CL).", "Our DFT code, r²SCAN+rVV10+SOC single point with density of states (9 atoms, 96 k-points, 768-point k-mesh for the density of states): 3 s on one H100 GPU.", "Together these used 25 vCPU-minutes and 6 s of an H100."]}}